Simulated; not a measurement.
{"step": "Ru(CH2CHCHCH2)* + O* → Ru* + CH2CHCHCH2O*", "face": "Ru(10-15)", "about": "Part of a network of reactions for the thermal atomic layer deposition of Ru on itself. The slab was cut from the crystal at rev-vdW-DF2's lattice (a = 2.711, c = 4.276 Å), and is 7.2 Å thick, with its lowest 50% of atoms held. It has narrow (0001) terraces, between steps of both close-packed sorts. In rev-vdW-DF2's tests of this slab with Cl, CO and an adatom, a finer k-mesh than the energies' moved an energy of adsorption by up to 0.01 eV (0.6%), a wider cell (where the site was the same) by 0.01 eV (0.6%), and more held layers by 0.13 eV (7.0%), where the percentages are of those energies' mean size.", "method": "Plane-wave PAW DFT in our DFT code. rev-vdW-DF2 made the structures and vibrations, from starts that learned potentials proposed, and r²SCAN+rVV10, optB88-vdW and RPBE are single points on those structures. optB88-vdW is close kin to rev-vdW-DF2, so their agreement shows little, and RPBE has no dispersion, so it binds large fragments too weakly. A star marks what is adsorbed. Each fragment is alone in its cell on a clean face, where a film that grows is crowded and rough. Energies are electronic, with no zero-point energy unless they say so. The slab is Ru80, with its lowest 40 atoms held, in a cell of 1.35 nm² by 25 Å, with a dipole correction. Its k-mesh is 2×2 shifted for structures and 3×3 for energies, which are extrapolated from a Gaussian smearing of 0.2 eV. Each energy had a search for lower electronic states. rev-vdW-DF2's also tested for a magnet, and the other methods have spin only where it found one. Wavenumbers are with the slab held still, so by the reduced mass the stretch of a bond to one of its atoms is too low, by up to about half where that atom is much the lighter. Reactants and products are each at their lowest found, and apart, from runs that aren't among those timed here. Atoms count as bonded within 1.22 times the sum of their covalent radii plus 0.1 Å, and hollows of different stacking aren't told apart.", "search": "The learned potential PET-MAD began 32 scans, and refined the lowest, which it also tried at 24 other places. Another learned potential climbed from 32 copies of the lowest tops. DFT tried 1 of the lowest paths, and a lower one may exist. Moves between sites and conformers are taken to be faster than the step. One calculator jumped between all these structures, which is the likely cause of any warning on its trajectory's energy.", "known_errors": ["Against 15 barriers of small molecules on Ru, Rh, Ir and NiAl, derived from measurements (three are those of functionals that match molecular beams, one of them RPBE), the mean absolute error was 0.41 eV (46% of the mean size) in rev-vdW-DF2, 0.50 (55%) in r²SCAN+rVV10, 0.35 (39%) in optB88-vdW and 0.16 (18%) in RPBE. On average rev-vdW-DF2 put the 7 from the gas 0.56 eV (77%) too low, the 5 splittings on the surface 0.29 eV (31%) too low and the 3 recombinations 0.28 eV (22%) too high. In rev-vdW-DF2, 29 differences between them of over 0.2 eV (0.87 on average) were 58% off, and 86% had the right sign. So rev-vdW-DF2 missed our pass mark (0.2 eV and 25%, with differences under 50% off and 85% right in sign). RPBE met it. Trends between faces are barely tested. No measured case had a halogen, a precursor or a large ligand, or was on Mo or a silicide.", "In all 26 whole reactions that were checked against tabulated enthalpies (of metal halides, carbonyls and RuO₄), all four methods put the way from the gaseous precursor to the film too far uphill, by a mean 1.6 to 1.9 eV a molecule (47% to 57% of the mean size). Their spread doesn't show this error, and how it's shared among the steps is unknown.", "A random 162 steps were searched again on PET-MAD alone, about three times as hard and from another seed. In rev-vdW-DF2 its top was over 0.1 eV lower (about 14% of a typical barrier) in 24, and that much higher in 11. Only 10 of the lower ones were converged saddles that lead to the products, and those were at most 0.5 eV lower.", "As a test of the program alone, VASP made r²SCAN+rVV10 single points on the same structures for 1099 steps of smaller fragments without spin. Its barriers differed from our DFT code's by a mean 0.004 eV (0.6% of their mean size), and by at most 0.03."], "outcome": "The top is a saddle that was converged on DFT's forces, with a negative curvature along its mode. DFT relaxations from its two sides gave the structures before and after it. Those could stop at 0.05 eV/Å, so either may be a shelf and no true minimum. The Ru–C distance is already 2.67 Å in the minimum before this saddle, which is past what counts as a bond. ", "top_above_the_reactants_eV": {"rev-vdW-DF2": 2.38, "r²SCAN+rVV10": 2.64, "optB88-vdW": 2.29, "RPBE": 2.59, "range": "0.35 eV, 14% of their mean size (0.35 eV without RPBE)"}, "reaction_energy_eV": {"rev-vdW-DF2": 1.08, "r²SCAN+rVV10": 1.21, "optB88-vdW": 1.01, "RPBE": 0.91, "range": "0.30 eV, 29% of their mean size (0.20 eV without RPBE)", "signs": "agree"}, "rates": {"about": "By transition-state theory, at kT/h over the highest in free energy of the top and the two sides, with no tunnelling, diffusion or count of equivalent paths. Where two fragments meet, a constant is per site, and is to be multiplied by both coverages. The adsorbate's atoms vibrate harmonically on a rigid slab, with imaginary modes and those under 50 cm⁻¹ raised to that, which understates the entropy of what is loosely bound.", "°C": [200, 300, 400], "forward": {"rev-vdW-DF2_zero_point_change_to_the_top_eV": -0.01, "rev-vdW-DF2_prefactor_over_the_top_at_300_°C_per_s": "3.9e+12", "log10_rate_constant_per_s": {"rev-vdW-DF2": [-12.7, -8.2, -5.1], "r²SCAN+rVV10": [-15.4, -10.5, -7.1], "optB88-vdW": [-11.7, -7.4, -4.4], "RPBE": [-14.9, -10.1, -6.7], "range": [3.7, 3.1, 2.7], "range_without_RPBE": [3.7, 3.1, 2.7]}}, "backward": {"rev-vdW-DF2_zero_point_change_to_the_top_eV": -0.09, "rev-vdW-DF2_prefactor_over_the_top_at_300_°C_per_s": "4.4e+12", "log10_rate_constant_per_s": {"rev-vdW-DF2": [-0.3, 2.0, 3.6], "r²SCAN+rVV10": [-1.7, 0.9, 2.7], "optB88-vdW": [-0.1, 2.2, 3.8], "RPBE": [-4.3, -1.3, 0.8], "range": [4.2, 3.5, 3.0], "range_without_RPBE": [1.6, 1.3, 1.1]}}}, "in_rev-vdW-DF2": {"apart": {"Ru(CH2CHCHCH2)*": "Ru to 5 Ru; C to 2 Ru (×2); C to 1 Ru (×2)", "O*": "O to 2 Ru", "Ru*": "Ru to 5 Ru", "CH2CHCHCH2O*": "C to 1 Ru (×3); O to 1 Ru"}, "along_the_path": {"before": {"eV_against_the_top_on_the_structures_mesh": -1.57, "parting_Ru1–C9_Å": 2.67, "forming_C2–O12_Å": 3.51, "bonded": "Ru to 5 Ru; C to 2 Ru; C to 1 Ru (×3); O to 3 Ru"}, "top": {"eV_against_the_top_on_the_structures_mesh": 0.0, "parting_Ru1–C9_Å": 3.54, "forming_C2–O12_Å": 1.96, "bonded": "Ru to 5 Ru; C to 1 Ru (×3); O to 3 Ru"}, "after": {"eV_against_the_top_on_the_structures_mesh": -0.47, "parting_Ru1–C9_Å": 3.4, "forming_C2–O12_Å": 1.45, "bonded": "Ru to 5 Ru; C to 1 Ru (×3); O to 3 Ru"}}, "at_the_top": {"bonds_to_the_slab_Å": {"Ru1–Ru(s)": [2.47, 2.48, 2.59, 2.59, 2.65], "C5–Ru(s)": [2.27], "C7–Ru(s)": [2.23], "C9–Ru(s)": [2.2], "O12–Ru(s)": [2.08, 2.1, 2.1]}, "own_bonds_Å": {"C2–C5": 1.41, "C5–C7": 1.47, "C7–C9": 1.42}, "bader_charge_e": -0.93, "bader_charges_e": {"Ru1": -0.03, "C2": 0.11, "C5": -0.14, "C7": -0.11, "C9": -0.13, "O12": -0.85}, "work_function_eV": {"clean": 4.87, "with_it": 4.39}, "d_band_centre_of_the_bonded_atoms_when_clean_eV": -1.46, "largest_move_of_a_slab_atom_Å": 0.09, "wavenumbers_cm-1": "329i 90 111 120 131 171 187 254 308 312 343 368 390 458 507 674 714 815 848 868 876 990 1022 1117 1154 1177 1252 1380 1435 1447 2788 2837 3022 3036 3108 3135", "structure_Å": "Ru1 0.00 0.00 0.53; C2 -0.46 3.97 2.03; H3 -0.68 5.02 2.21; H4 -1.17 3.25 2.44; C5 0.88 3.58 1.84; H6 1.64 4.36 2.10; C7 1.31 2.18 1.97; H8 0.53 1.48 2.35; C9 2.67 1.78 2.04; H10 3.45 2.54 2.14; H11 2.91 0.81 2.47; O12 -1.51 3.94 0.38; Ru(s) 0.09 -1.41 -1.49; Ru(s) -0.20 1.41 -1.50; Ru(s) -2.28 -0.22 -0.68; Ru(s) 2.25 -1.10 -0.12; Ru(s) 2.02 1.61 -0.06; Ru(s) 1.78 4.29 -0.12; Ru(s) -0.54 4.04 -1.46; Ru(s) -2.84 5.15 -0.71; Ru(s) -2.58 2.50 -0.70"}}, "run_times": ["a search for a fragment's poses with the learned potential PET-MAD (91 atoms): 850 s on 16 vCPUs (AMD EPYC).", "a search for a step's saddles with the learned potential PET-MAD (92 atoms): 3,146 s on 16 vCPUs (Intel Xeon).", "rev-vdW-DF2 search for a saddle and its ends in our DFT code, with the learned potential PET-MAD choosing the steps, 2 runs (92 atoms): 705 to 1,522 s each on 16 vCPUs (AMD EPYC, Intel Xeon).", "rev-vdW-DF2 relaxation of a slab in our DFT code (80 atoms): 45 s on 16 vCPUs (AMD EPYC).", "rev-vdW-DF2 single point on a slab in our DFT code, with a search for lower electronic states, 3 runs (80 to 92 atoms): 31 to 489 s each on 16 vCPUs (AMD EPYC).", "r²SCAN+rVV10 single point on a slab in our DFT code, with a search for lower electronic states, 2 runs (80 to 92 atoms): 170 to 261 s each on 16 vCPUs (AMD EPYC).", "optB88-vdW single point on a slab in our DFT code, with a search for lower electronic states, 2 runs (80 to 92 atoms): 45 to 120 s each on 16 vCPUs (AMD EPYC, Intel Xeon).", "RPBE single point on a slab in our DFT code, with a search for lower electronic states, 2 runs (80 to 92 atoms): 39 to 78 s each on 16 vCPUs (AMD EPYC).", "searches for saddles and their ends with a learned potential, and not DFT (92 atoms): 28 s on one shared H100.", "rev-vdW-DF2 force constants of an adsorbate by finite differences in our DFT code, 2 runs (92 atoms): 1,145 to 2,620 s each on 16 vCPUs (Intel Xeon)."]}